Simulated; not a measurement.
{"formula": "Pr5GeSi2", "space_group": "I4/mcm", "property": "magnetic ground state among collinear orders", "method": {"name": "r²SCAN", "program": "our DFT code", "known_error": "On metals with no moment on V to Ni or in an f shell in our tests, it told rightly whether a magnet has a net moment or is an antiferromagnet in 4 of 7, gave moments to 7 of 18 that have no magnetic order, and made weak magnets' moments several times too large. Its competing phases and elements may have used one too. Put on one zero, their energies agreed within 0.13 meV per atom in nine of ten, but about one magnetic run in fifty ended in another state."}, "notes": ["The moments are spins alone, and a site's is that within a sphere whose radius is about 0.4 of its atom's shortest bond.", "A label such as Pr1 counts that element's sites, in the structure's order.", "The polarisation is averaged over about 0.1 eV.", "Pr is calculated as trivalent, with its 4f electrons held in the core, so their moment and levels are left out. Its PAW file is pslibrary's, regenerated with an added f projector that was set by agreement with VASP.", "r²SCAN can give a metal moments that are too large, or that the real one lacks, and can choose the wrong order."], "caution": "Some of these results are doubtful; see the notes after them.", "values": {"magnetic_order_without_4f_moments": "ferromagnetic", "kind_of_order_is_decided_in_this_method": true, "net_moment_without_4f_moments_μB_per_formula_unit": 0.97, "magnetisation_without_4f_moments_T": 0.051, "site_moments_without_4f_moments_μB": {"Pr1": 0.37, "Pr2": 0.06, "Ge": -0.06}, "spin_polarisation_at_fermi_level_percent_without_4f_moments": 41, "list_of_orders": [{"order": "parallel spins", "energy_meV_per_magnetic_atom": 0}, {"order": "spins opposed in none of the Pr1–Pr1 pairs at 5.59 Å and half at 7.05 Å", "energy_meV_per_magnetic_atom": 12.8}, {"order": "spins opposed in none of the Pr1–Pr1 pairs at 5.59 Å and all at 7.05 Å", "energy_meV_per_magnetic_atom": 27}, {"order": "spins opposed in half of the Pr1–Pr1 pairs at 5.59 Å and half at 7.05 Å", "energy_meV_per_magnetic_atom": 60}]}, "structure": {"cell": {"a": 7.911, "c": 14.094}, "sites": [["Pr", "4c", 0, 0, 0], ["Pr", "16l", 0.1772, 0.6772, 0.1453], ["Ge", "4a", 0, 0, 0.25], ["Si", "8h", 0.3867, 0.8867, 0]], "relaxed_in": "r²SCAN", "starting_structure": "a calculated one from the Materials Project"}, "ground_state": {"method": "r²SCAN", "program": "our DFT code", "energy_above_hull_meV_per_atom": 1}, "notes_on_the_results": {"notes": ["By their coarse meshes of k-points, the list's energies can be several meV off.", "Its only moments lie outside the 4f shells of Pr. The real crystal's order would be set by the 4f moments, which are left out.", "This is the lowest state found from nine collinear starts. The list's distances and energies, per magnetic atom, are from rougher runs with fewer k-points, on the structure relaxed from parallel spins. With the two compared states relaxed and with the full k-points, the best other state of short period lies 27 meV per magnetic atom higher. An order that turns over less often, as with two layers up and two down, lies closer to parallel spins, at +14.0 meV per magnetic atom with the full k-points, but isn't counted as the best other state. The list leaves out further states, from +68 up. The atoms that count as magnetic here are 1/5 of the Pr."]}}